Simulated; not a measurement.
{"formula": "V4GaAsN2", "space_group": "P-6m2", "property": "orbital make-up of the electronic states", "method": {"name": "r²SCAN, with Löwdin's projections of the states", "program": "our DFT code", "known_error": "In our tests on 61 crystals, our DFT code and VASP agreed within 0.05 eV on a centre and 1 point on a share nine times in ten, but another choice of orbitals often changes a share by 10 to 60% of itself, and typically moves a centre by 0.1 eV, or by 0.3 for an early metal's d and 0.7 for a metal's p."}, "notes": ["Our DFT code projects the states on free atoms' orbitals, made orthogonal by Löwdin's method, and our own script averages over energy, so counts and shares are approximate.", "A shell's centre is the mean energy of the middle 80% of its filled states, over all its element's atoms, and its marks are the means around their 10% and 90% points. Its count includes its share of the bonds, so a formally empty shell has one too.", "What a shell has below the lowest energy that is counted, as in the 2s bands of N, O and F, is left out, so its count can be short.", "Energies are from the Fermi level, and states are counted down to −12 eV, or −17 for Ga 4s and As 4s. A shell may have gaps between its marks, so its centre is a mean and needn't be a level. Weight in a distant band can pull a mark far out, and the centre too.", "Densities of states are of both spins, and are converged to about 5%, except beside narrow peaks and in dips. Those at the Fermi level are averaged over about 0.1 eV, so beside a steep edge they take in its tail.", "The rest of the states lies in shells that aren't named, such as most elements' outer s, or in no orbital, as between the atoms. Most metals' empty p shells aren't projected on, so their neighbours' counts and shares take in part of that weight.", "The remaining notes are on the crystal's structure and ground state.", "r²SCAN can give a metal moments that are too large, or that the real one lacks, and can choose the wrong order."], "caution": "The crystal's structure or ground state is in some doubt; see the notes after the results.", "values": {"filled_shells": {"V 3d": {"electrons_per_atom": 3.8, "centre_eV": -2.62, "lower_mark_eV": -6.5, "upper_mark_eV": -0.3}, "Ga 4s": {"electrons_per_atom": 1.2, "centre_eV": -6.5, "lower_mark_eV": -9.4, "upper_mark_eV": -3.3}, "Ga 4p": {"electrons_per_atom": 2.3, "centre_eV": -3.21, "lower_mark_eV": -7.7, "upper_mark_eV": -1.2}, "As 4s": {"electrons_per_atom": 1.6, "centre_eV": -12.16, "lower_mark_eV": -14.2, "upper_mark_eV": -7.9}, "As 4p": {"electrons_per_atom": 3.5, "centre_eV": -4.36, "lower_mark_eV": -7.0, "upper_mark_eV": -1.3}, "N 2p": {"electrons_per_atom": 4.1, "centre_eV": -6.33, "lower_mark_eV": -7.6, "upper_mark_eV": -4.9}}, "states_at_the_fermi_level_per_eV_per_atom": 0.55, "mean_states_per_eV_per_atom_in_ranges_from_the_fermi_level": {"−1.5 to 0 eV": 0.56, "−0.3 to 0 eV": 0.63, "0 to 0.3 eV": 0.68, "0 to 1.5 eV": 0.79}, "shares_at_the_fermi_level_percent": {"V 3d": 87, "N 2p": 4, "As 4p": 4, "Ga 4p": 3, "Ga 4s": 1, "the rest": 2}, "states_at_the_fermi_level_per_eV_per_atom_of_its_element": {"V 3d": 0.95, "Ga 4s": 0.023, "Ga 4p": 0.13, "As 4s": 0.013, "As 4p": 0.15, "N 2p": 0.079}}, "structure": {"cell": {"a": 3.015, "c": 12.026}, "sites": [["V", "2g", 0, 0, 0.3448], ["V", "2h", "1/3", "2/3", 0.1733], ["Ga", "1a", 0, 0, 0], ["As", "1d", "1/3", "2/3", 0.5], ["N", "2i", "2/3", "1/3", 0.2576]], "relaxed_in": "r²SCAN", "starting_structure": "a calculated one from the Open Quantum Materials Database"}, "ground_state": {"method": "r²SCAN", "program": "our DFT code", "energy_above_hull_meV_per_atom": 95, "magnetic_order": "ferrimagnetic", "kind_of_order_is_decided_in_this_method": false}, "notes_on_the_results": {"notes": ["Within 1.5 eV of the Fermi level the density of states, per eV and atom and averaged over about 0.1 eV, is highest (1.19) at the upper end of that range. Within 1.5 eV of the Fermi level it is lowest (0.41) at the lower end of that range.", "The remaining notes are on the crystal's structure and ground state.", "The magnetic order is undecided, since the lowest states are too close to rank with confidence."]}, "run_times": {"this_property": ["Our DFT code, r²SCAN single point with density of states (8 atoms, 588 k-points, 3,750-point k-mesh for the density of states, spin-polarised): 43 s on 16 vCPUs (Intel Xeon)."]}}